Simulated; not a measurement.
{"formula": "CsNaWF6", "space_group": "P-31c", "property": "effective masses", "method": {"name": "r²SCAN+U without spin–orbit coupling or phonons, as the bare bands' conductivity masses, averaged over each edge's carriers at 300 K", "program": "The DFT code and BoltzTraP2 26.3.1"}, "notes": ["A carrier's mass is the harmonic mean over directions.", "The distance to the next band is the least at one k-point, among the states within 0.1 eV of the edge.", "A density-of-states mass is that of one band with both spins which would hold as many carriers.", "Spin–orbit coupling on its heavy atoms can change the masses markedly.", "The moments are held in their order, which a real crystal may have lost at 300 K. Another order, even of nearly the same energy, can halve or double a heavy mass.", "Values are capped at 50 mₑ. A heavier mass is only rough, and the interpolation's noise can make it far too light.", "These masses can depend strongly on the U, and with the same U two codes differed by a quarter in one of our tests. Real carriers in such a crystal may hop as small polarons, which are left out.", "Coordinates of k are in the reciprocal axes of the conventional cell.", "The remaining notes are on the crystal's structure and ground state.", "The gap in r²SCAN+U may be too narrow, but a U on Mo or W can also open a gap in a crystal that is really a metal.", "The magnetic orders were compared without spin–orbit coupling, which is strong on W, and can change which is lowest.", "r²SCAN+U can choose the wrong magnetic order, or give one to a crystal that really has none."], "caution": "Some of these results are doubtful; see the notes after them.", "structure": {"cell": {"a": 5.754, "c": 12.863}, "sites": [["Cs", "2b", 0, 0, 0], ["Na", "2c", "1/3", "2/3", 0.25], ["W", "2d", "2/3", "1/3", 0.25], ["F", "12i", 0.0439, 0.395, 0.6609]], "relaxed_in": "r²SCAN+U (U = 3 eV on W)", "starting_structure": "a calculated one from the Alexandria database"}, "values": {"electron_mass_mₑ": "over 50", "electron_masses_by_direction_mₑ": {"in the ab plane": "over 50", "along c": "over 50"}, "electron_density_of_states_mass_mₑ": 19, "effective_density_of_conduction_states_at_300_K_per_cm3": 2.1e+21, "conduction_bottom_at": "Γ", "distance_to_the_next_conduction_band_of_its_spin_eV": 0.0, "distance_to_the_conduction_bottom_of_the_other_spin_eV": 0.95, "hole_mass_mₑ": "over 50", "hole_masses_by_direction_mₑ": {"in the ab plane": "over 50", "along c": "over 50"}, "hole_density_of_states_mass_mₑ": 24, "effective_density_of_valence_states_at_300_K_per_cm3": 3e+21, "valence_top_at": "near k = (0.67, −0.33, 0.31)", "distance_to_the_next_valence_band_of_its_spin_eV": 0.0, "distance_to_the_valence_top_of_the_other_spin_eV": "over 3"}, "ground_state": {"method": "r²SCAN+U", "program": "dft", "energy_above_hull_meV_per_atom": 37, "magnetic_order": "ferromagnetic", "kind_of_order_is_decided_in_this_method": false}, "notes_on_the_results": {"notes": ["Electrons, whose edge lies at Γ: 410 mₑ in the ab plane and 210 along c, with a harmonic mean of 310. Their density-of-states mass, that of one band with both spins which would hold as many carriers as all their valleys do, is 19.3 mₑ. At the edge's own wavevector, the next band of its spin lies 0.03 eV higher. Among the states within 0.1 eV of the edge, that vertical distance falls to zero. The other spin's edge lies about 0.95 eV higher.", "The valence band comes within 0.02 eV of its top at Γ too.", "Holes, whose edge lies at a point near k = (0.67, −0.33, 0.31): 74 mₑ in the ab plane and 75 along c, with a harmonic mean of 74. Their band comes within 0.02 eV of that edge at Γ, where the gap counts as direct. Their density-of-states mass, that of one band with both spins which would hold as many carriers as all their valleys do, is 24.3 mₑ. At the edge's own wavevector, the next band of its spin lies 0.06 eV lower. Among the states within 0.1 eV of the edge, that vertical distance falls to zero. The other spin's edge lies about 3.79 eV lower.", "The interpolation failed our checks on a uniform k-mesh of 196 points, so these masses are from one of 1,372, with any finer points near the band edges.", "A check of the slopes at some points suggests that the interpolation makes the electrons about 8% too heavy.", "The remaining notes are on the crystal's structure and ground state.", "The magnetic order is undecided, since the lowest states are too close to rank with confidence."], "on_the_method": {"known_error": "We have no test on magnets or on bands as narrow as its electrons' and holes', whose masses depend strongly on the functional and the U, and whose real carriers often hop as small polarons."}}, "run_times": {"this_property": ["r²SCAN+U single point with band energies, 15 runs (18 atoms, 147 k-points, spin-polarised): from 7 s (bands at 1 k-point) to 76 s (bands at 320 k-points) on 16 vCPUs, summing to 5.9 min.", "BoltzTraP2, band interpolation and Boltzmann transport, 3 runs (18 atoms, 6 bands): from 5 s (28 irreducible k-points) to 6 s (260 irreducible k-points) on 4 vCPUs (AMD EPYC), summing to 16 s.", "Together these used 96 vCPU-minutes."]}}